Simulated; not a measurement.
{"formula": "Ba5AgIn2", "space_group": "I4/mcm", "property": "relaxed structure and formation energy", "method": {"name": "r²SCAN", "program": "dft", "known_error": "On alloys and other crystals with few anions or none in our tests, it missed measured formation enthalpies by 0.05 eV per atom and volumes by 1.5% on average. Its competing phases and elements may have used any of our builds. Put on one zero, their energies agreed within 0.13 meV per atom in nine of ten, but about one magnetic run in fifty ended in another state."}, "notes": ["A learned potential took the relaxation's first steps, and DFT finished it. No distortion of lower symmetry was looked for, except any that an order of spins or orbitals brings, so the crystal may be unstable against one.", "In our tests the cohesive energies of 22 transition metals missed by 0.4 eV per atom on average, and a compound carries its elements' errors in proportion.", "The states at the Fermi level are averaged over about 0.1 eV.", "A label such as Ba1 counts that element's sites, in the structure's order.", "The formation energy is relative to bcc Ba, fcc Ag and tetragonal In.", "Our list of phases has no other structure of this formula, so none was compared."], "values": {"formation_energy_eV_per_atom": null, "energy_above_hull_meV_per_atom": null, "cohesive_energy_eV_per_atom": 2.57, "band_gap_eV": 0.0, "states_at_fermi_level_per_eV_per_atom": 0.93, "unenhanced_sommerfeld_coefficient_mJ_per_K2_per_mol_of_atoms": 2.18, "density_g_per_cm3": 4.74, "volume_Å3_per_atom": 44.85, "magnetic_order": "antiferromagnetic", "kind_of_order_is_decided_in_this_method": false, "net_moment_μB_per_formula_unit": 0.0, "dimensions_of_bonding": 3, "is_polar": false, "nearest_neighbours_Å": {"In–In": 2.97, "Ba–In": 3.63, "Ba–Ag": 3.84}, "neighbours": {"Ba1": "4 In at 3.63 Å, 8 Ba at 4.20 Å and 2 Ag at 4.37 Å", "Ba2": "3 In (2 at 3.65 and 1 at 3.72 Å), 2 Ag at 3.84 Å and 4 Ba (2 at 4.20, 1 at 4.24 and 1 at 4.37 Å)", "Ag": "10 Ba (8 at 3.84 and 2 at 4.37 Å)", "In": "1 In at 2.97 Å and 8 Ba (2 at 3.63, 4 at 3.65 and 2 at 3.72 Å)"}, "lowest_mixture_of_other_formulas": [{"formula": "Ba28In11", "space_group": "Imm2", "share_of_atoms": 0.574, "formation_energy_eV_per_atom": null, "structure_is_by_analogy": true}, {"formula": "BaAg", "space_group": "Pnma", "share_of_atoms": 0.25, "formation_energy_eV_per_atom": null, "structure_is_from": "the Materials Project"}, {"formula": "BaIn", "space_group": "Cmcm", "share_of_atoms": 0.176, "formation_energy_eV_per_atom": -0.579, "structure_is_from": "the Materials Project"}], "energy_above_that_mixture_meV_per_atom": null}, "structure": {"cell": {"a": 9.058, "c": 17.494}, "sites": [["Ba", "4c", 0, 0, 0], ["Ba", "16l", 0.1705, 0.6705, 0.1439], ["Ag", "4a", 0, 0, 0.25], ["In", "8h", 0.3839, 0.8839, 0]], "relaxed_in": "r²SCAN", "before_relaxation": {"source": "a calculated one from the Alexandria database", "space_group": "I4/mcm", "cell": {"a": 8.974, "c": 17.884}, "sites": [["Ba", "4c", 0, 0, 0], ["Ba", "16l", 0.1711, 0.6711, 0.146], ["Ag", "4a", 0, 0, 0.25], ["In", "8h", 0.3826, 0.8826, 0]]}}, "notes_on_the_results": {"notes": ["The hull is built from a list of measured and predicted phases of these elements, in the same method. Most of those were relaxed by a learned potential and then loosely by DFT, which in a few left the potential's cell as it was. Unlike the crystal, the competing phases and elements weren't searched for opposed orders of spins that no one atom holds, which could lower some of them.", "The magnetic order is undecided, since the lowest states are too close to rank with confidence. Each spin is spread over several atoms or lies between them. The spin density's absolute value adds up to 1.01 μB per formula unit, and the moments within atomic spheres, without their signs, to 0.14. The state that counts as parallel spins has a net moment of 0.30 μB per formula unit, though part of that state's own spin density is opposed, so that its absolute value adds up to 1.25. DFT often gives a metal weak moments that the real one lacks, so this one's may not be real."]}, "run_times": {"relaxation_and_ground_state": ["The learned potential PET-MAD, first guess at the structure, which DFT may not use (16 atoms): 8 s on 4 vCPUs (AMD EPYC).", "r²SCAN single point, 2 runs (16 atoms): 28 s (75 k-points, light settings) and 54 s (16 k-points, spin-polarised) on 4 vCPUs (Intel Xeon).", "r²SCAN single point, 7 runs (16 atoms, 75 k-points, spin-polarised, light settings): 19 to 75 s each on 16 vCPUs, summing to 3.4 min.", "r²SCAN relaxation, 5 runs (16 atoms): from 9 s (147 k-points, 3 steps) to 3.2 min (75 k-points, spin-polarised, 7 steps) on 16 vCPUs, summing to 5.6 min.", "r²SCAN single point, 15 runs (spin-polarised): from 78 s (16 atoms, 3×3×3 k-mesh, light settings) to 19 min (32 atoms, 32 k-points, light settings) on 4 vCPUs (Intel Xeon), summing to 93 min.", "r²SCAN single point, 2 runs (32 atoms, 64 k-points, spin-polarised): 3.7 to 10 min each on 16 vCPUs (Intel Xeon).", "r²SCAN single point (16 atoms, 392 k-points, spin-polarised): 49 min on 4 vCPUs (Intel Xeon).", "r²SCAN relaxation (16 atoms, 147 k-points, spin-polarised, 3 steps): 4.1 min on 4 vCPUs (Intel Xeon).", "r²SCAN single point with band energies (16 atoms, 147 k-points, bands at 38 k-points, spin-polarised): 16 min on 4 vCPUs (Intel Xeon).", "Together these used 17 vCPU-hours."]}}